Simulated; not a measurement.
{"formula": "Rh5GeSi2", "space_group": "Pbam", "property": "Bader charges", "method": {"name": "r²SCAN, with Bader's analysis of the density", "program": "our DFT code", "known_error": "In our tests on over 100 crystals, our DFT code's and VASP's mean charges of an element differed by 0.01 e in the median, and by about 0.3 e at most, in perchlorates, where our DFT code's match a calculation with all the electrons."}, "notes": ["Sites are numbered by element in the order of the structure's list, and are given only where an element's atoms differ by 0.05 e or more.", "A Bader charge is not an oxidation state: in a salt it's usually smaller, and in an alloy it also counts how the atoms share the space.", "Our own script averages the atoms' charges, and gives any maximum of the density on a bond between two like atoms of a non-metal or metalloid to those atoms.", "Electrons between the atoms, as in an electride, count as an atom's unless the density has a maximum there."], "structure": {"cell": {"a": 5.393, "b": 10.442, "c": 3.873}, "sites": [["Rh", "2a", 0, 0, 0], ["Rh", "4g", 0.1681, 0.2868, 0], ["Rh", "4h", 0.1668, 0.6123, 0.5], ["Ge", "2c", 0, 0.5, 0], ["Si", "4h", 0.0865, 0.8415, 0.5]], "relaxed_in": "r²SCAN", "starting_structure": "a calculated one, made by putting other elements into a structure from the Materials Project or the Crystallography Open Database and relaxing it with the learned potential PET-OMat"}, "values": {"mean_charges_e": {"Rh": -0.52, "Ge": 0.55, "Si": 1.02}, "charges_of_unlike_sites_e": {"Rh1": -0.33, "Rh2": -0.47, "Rh3": -0.66}, "mean_basin_volumes_Å3": {"Rh": 15.5, "Ge": 11.4, "Si": 10.0}}, "ground_state": {"method": "r²SCAN", "program": "our DFT code", "energy_above_hull_meV_per_atom": 60, "magnetic_order": "none"}, "run_times": {"this_property": ["Our DFT code, r²SCAN single point with Bader charges (16 atoms, 420 k-points): 40 s on 16 vCPUs (Intel Xeon)."]}}